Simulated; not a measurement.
{"formula": "Ti6TaAl3", "space_group": "P2_1/m", "property": "magnetic ground state among collinear orders", "method": {"name": "r²SCAN", "program": "dft", "known_error": "On metals with no moment on V to Ni or in an f shell in our tests, it told rightly whether a magnet has a net moment or is an antiferromagnet in 4 of 7, gave moments to 7 of 18 that have no magnetic order, and made weak magnets' moments several times too large. Its competing phases and elements may have used any of our builds. Put on one zero, their energies agreed within 0.13 meV per atom in nine of ten, but about one magnetic run in fifty ended in another state."}, "notes": ["The moments are spins alone, and a site's is that within a sphere whose radius is about 0.4 of its atom's shortest bond.", "A label such as Ti1 counts that element's sites, in the structure's order.", "The values with spin–orbit coupling rest on a further run, with no atom moved and the spins started along c. All the others leave it out.", "r²SCAN can give a metal moments that are too large, or that the real one lacks, and can choose the wrong order."], "caution": "Some of these results are doubtful; see the notes after them.", "structure": {"cell": {"a": 7.76, "b": 4.629, "c": 9.953, "beta": 110.71}, "sites": [["Ti", "2e", 0.0437, 0.25, 0.4214], ["Ti", "2e", 0.2454, 0.25, 0.0186], ["Ti", "2e", 0.3508, 0.25, 0.3196], ["Ti", "2e", 0.4187, 0.25, 0.6137], ["Ti", "2e", 0.6509, 0.25, 0.2228], ["Ti", "2e", 0.8477, 0.25, 0.8283], ["Ta", "2e", 0.5438, 0.25, 0.9127], ["Al", "2e", 0.1364, 0.25, 0.724], ["Al", "2e", 0.735, 0.25, 0.5314], ["Al", "2e", 0.9411, 0.25, 0.1239]], "relaxed_in": "r²SCAN", "starting_structure": "a calculated one from the Alexandria database"}, "values": {"magnetic_order": "antiferromagnetic", "kind_of_order_is_decided_in_this_method": true, "net_moment_μB_per_formula_unit": 0.0, "site_moments_μB": {"Ti1": [0.05, -0.05], "Ti2": [0.13, -0.13], "Ti3": [0.99, -0.99], "Ti4": [0.13, -0.13], "Ti5": [0.09, -0.09], "Ti6": [0.19, -0.19]}, "with_spin_orbit": {"sizes_of_spin_moments_μB": {"Ti": {"from": 0.06, "to": 0.99}}}, "without_it_on_the_same_k_points": {"sizes_of_spin_moments_μB": {"Ti": {"from": 0.05, "to": 0.99}}}, "list_of_orders": [{"order": "spins opposed in all of the Ti1–Ti3 pairs at 2.91 Å, none of the Ti1–Ti1 pairs at 3.01 Å, all of the Ti6–Ti6 pairs at 4.21 Å and all of the Ti3–Ti3 pairs at 4.39 Å (0.2 to 1.1 μB on Ti)", "energy_meV_per_magnetic_atom": -1.7}, {"order": "the ground state's order (spins opposed in none of the Ti6–Ti6 pairs at 4.21 Å and all of the Ti3–Ti3 pairs at 4.39 Å)", "energy_meV_per_magnetic_atom": -1.2}, {"order": "parallel spins (0.3 to 1.1 μB on Ti)", "energy_meV_per_magnetic_atom": 0}]}, "ground_state": {"method": "r²SCAN", "program": "dft", "energy_above_hull_meV_per_atom": 57}, "notes_on_the_results": {"notes": ["By their coarse meshes of k-points, the list's energies can be several meV off.", "Spins are opposed in all of the Ti3–Ti3 pairs at 4.21 Å and in none at 4.63 Å. The spins form (001) layers 3.4 to 6.0 Å apart, two up and two down.", "This is the lowest state found from 12 collinear starts. The list's distances and energies, per magnetic atom, are from rougher runs with fewer k-points, on the structure relaxed from parallel spins. With the two compared states relaxed and with the full k-points, this state lies 22 meV per magnetic atom below parallel spins. The order that is lowest in the list has no final run to set against this one, so the pattern of the opposed spins is in doubt. The list leaves out further states, from +6.6 up. The atoms that count as magnetic here are 1/6 of the Ti.", "This order ends lower than in the list, after a relaxation that strains the crystal by up to 1.7% and shifts atoms by up to 0.09 Å."]}}